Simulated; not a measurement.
{"formula": "CdSnSbP", "space_group": "Cc", "property": "lattice thermal conductivity", "of": {"temperature_K": 600}, "method": {"name": "the phonons' Boltzmann equation with three-phonon, four-phonon and isotope scattering, and wave-like tunnelling between branches, on forces from r²SCAN+rVV10", "program": "The DFT code, phono3py 4.13 and FourPhonon 1.3, with our own scripts for the force constants", "known_error": "In our test of r²SCAN near 300 K on 44 crystals that are bonded in three dimensions, it lay typically 13% above single crystals' measured values and 50% above polycrystals', and one in ten was off by a factor of 2."}, "notes": ["Sb and P are ordered here on sites with like surroundings, over which a real sample may mix them at random. The conductivity is the ordered model's. Scattering by disorder is left out, so the disordered alloy's may be several times lower, above all where it mixes unlike masses.", "The conductivity is a mean over directions, for the perfect lattice as it is at 0 K, whether or not that survives to this temperature.", "The force constants were fitted to the forces in 178 randomly displaced supercells, without the long-range forces of Born charges, for which the crystal's gap in r²SCAN+rVV10 is too narrow.", "The strongest bonds set the cubic forces' share, which says little of a loosely held atom.", "The carriers' medians are weighted by the heat that each mode carries, and that of the free path needn't be the product of the other two. These medians follow whichever modes still carry the heat, so more scattering can raise them.", "Branches are counted from the lowest at each wavevector.", "The phonons' mesh has 1,458 wavevectors, and a listed mode's share of the heat is that of all its equivalent wavevectors together. The modes nearest Γ also stand for the longer waves that the mesh misses, so their shares, and those of the lowest frequencies, depend on the mesh. The four-phonon rates are sampled at random, so the lifetime and share of a mode that is scattered mostly that way can be far off.", "Tunnelling between branches is in the conductivity, and is left out of the shares of the heat and of the medians.", "The grains' walls are taken to scatter every phonon. The values by axis within one grain have the bulk crystal's tunnelling.", "Wavevectors q are in the reciprocal axes of the conventional cell. After ≡ comes the shortest equivalent one.", "The values leave out spin–orbit coupling."], "caution": "The crystal's structure or ground state is in some doubt; see the notes after the results.", "structure": {"cell": {"a": 8.801, "b": 8.81, "c": 7.432, "beta": 125.24}, "sites": [["Cd", "4a", 0, 0.1485, 0], ["Sn", "4a", 0.0355, 0.3877, 0.5012], ["Sb", "4a", 0.1457, 0.121, 0.7504], ["P", "4a", 0.1446, 0.3806, 0.251]], "relaxed_in": "r²SCAN+rVV10", "starting_structure": "a calculated one from the Open Quantum Materials Database"}, "values": {"conductivity_W_per_m_K": 2.7, "conductivity_by_axis_W_per_m_K": {"a": 2.7, "b": 2.6, "c": 2.7}, "principal_conductivities_W_per_m_K": [2.6, 2.7, 2.9], "isotopically_pure_conductivity_W_per_m_K": 2.7, "conductivity_in_100_nm_grains_W_per_m_K": 1.5, "conductivity_by_axis_within_one_100_nm_grain_W_per_m_K": {"a": 1.5, "b": 1.5, "c": 1.4}, "frequency_below_which_heat_is_carried_in_100_nm_grains_cm-1": {"50%": 39, "90%": 97}, "percent_of_heat_by_the_lowest_three_branches_in_100_nm_grains": 58, "lattice_thermal_diffusivity_mm2_per_s": 2.0, "isochoric_heat_capacity_MJ_per_m3_K": 1.39, "heat_carriers": {"median_free_path_nm": 97, "median_speed_km_per_s": 2.0, "median_lifetime_ps": 47, "percent_of_heat_capacity_that_carries_half_the_heat": 0.4}, "frequency_below_which_heat_is_carried_cm-1": {"50%": 27, "90%": 74}, "percent_of_heat_by_frequency_cm-1": {"0 to 20": 31, "20 to 30": 29, "30 to 40": 12, "40 to 50": 7, "50 to 60": 6, "60 to 70": 4, "70 to 80": 2, "80 to 90": 2, "90 to 100": 2, "over 100": 5}, "percent_of_heat_by_branch": {"1": 28, "2": 26, "3": 22, "4": 3, "5": 4, "6": 3, "7 to 24": 14}, "modes_that_carry_the_most_heat": [{"branch": 3, "at": "q = (1/9, 1/9, 0)", "equivalent_wavevectors": 4, "frequency_cm-1": 27, "speed_km_per_s": 3.9, "lifetime_ps": 76, "percent_of_heat": 3.3}, {"branch": 3, "at": "q = (1/9, 0, 0)", "equivalent_wavevectors": 2, "frequency_cm-1": 22, "speed_km_per_s": 4.2, "lifetime_ps": 99, "percent_of_heat": 3.0}, {"branch": 3, "at": "q = (1/9, 1/9, −1/9)", "equivalent_wavevectors": 4, "frequency_cm-1": 27, "speed_km_per_s": 3.8, "lifetime_ps": 65, "percent_of_heat": 2.7}, {"branch": 1, "at": "q = (1/9, 1/9, 0)", "equivalent_wavevectors": 4, "frequency_cm-1": 13, "speed_km_per_s": 2.3, "lifetime_ps": 170, "percent_of_heat": 2.6}, {"branch": 3, "at": "q = (0, 1/9, 0)", "equivalent_wavevectors": 2, "frequency_cm-1": 17, "speed_km_per_s": 4.0, "lifetime_ps": 100, "percent_of_heat": 2.3}, {"branch": 1, "at": "q = (1/9, 1/9, −1/9)", "equivalent_wavevectors": 4, "frequency_cm-1": 12, "speed_km_per_s": 2.3, "lifetime_ps": 140, "percent_of_heat": 2.0}, {"branch": 3, "at": "q = (0, 0, 1/9)", "equivalent_wavevectors": 2, "frequency_cm-1": 22, "speed_km_per_s": 3.6, "lifetime_ps": 89, "percent_of_heat": 2.0}, {"branch": 3, "at": "q = (1/9, 0, −1/9)", "equivalent_wavevectors": 2, "frequency_cm-1": 22, "speed_km_per_s": 4.1, "lifetime_ps": 66, "percent_of_heat": 2.0}], "heat_capacity_weighted_anharmonic_linewidth_percent_of_frequency": 2.8, "that_linewidth_without_four_phonon_scattering_percent": 1.7, "cubic_forces_at_classical_thermal_displacements_percent_of_harmonic": 26, "four_phonon_percent_of_heat_carrying_phonons_scattering": 24, "tunnelling_percent_of_conductivity": 3}, "ground_state": {"method": "r²SCAN+rVV10", "program": "dft", "energy_above_hull_meV_per_atom": 20, "magnetic_order": "none"}, "notes_on_the_results": {"notes": ["The direction of the lowest principal value lies along b.", "The conductivity would be 37% higher without four-phonon scattering, and 1% lower in the relaxation-time approximation.", "Our own correction for the longest sound waves, which phono3py's mesh samples poorly, gives 15% of the conductivity.", "Tunnelling isn't calculated again for the mean values without four-phonon scattering, with one isotope of each element and in grains, but is held at 0.08 W/(m K).", "By the fitted force constants, the lowest optical mode at Γ is 42 cm⁻¹, moving the atoms mostly along a, with 52% of its kinetic energy on Cd, 32% on Sb and 13% on Sn; and the lowest mode of the waves that double the cell, at the zone-boundary point q = (1, 0, 0) ≡ (0, 1, 0), is 35 cm⁻¹, with 52% of its kinetic energy on Cd, 36% on Sb and 10% on Sn. Under 40 cm⁻¹ the fit can be off by tens of cm⁻¹, and can hide a weak instability.", "A separate calculation of its harmonic spectrum, by frozen waves, found no imaginary mode at its own wavevectors.", "The remaining notes are on the crystal's structure and ground state.", "In r²SCAN+rVV10, a gap as narrow as this crystal's is often half the real one, or less."]}, "run_times": {"this_property": ["Drawing of randomly displaced supercells: 1 s on 4 vCPUs (AMD EPYC).", "r²SCAN+rVV10 single point, 182 runs: from 14 s (32 atoms, 16 k-points) to 71 s (40 atoms, 60 k-points) on 16 vCPUs (AMD EPYC), summing to 83 min.", "phono3py and FourPhonon, phonon Boltzmann transport with three-phonon scattering and randomly sampled four-phonon processes, after a fit of force constants to given forces (8 atoms, 1,458 three-phonon q-points): 4.9 min on 16 vCPUs (AMD EPYC).", "Together these used 23 vCPU-hours."]}}